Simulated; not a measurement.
{"formula": "Cu2HgIn2S5", "space_group": "Cm", "property": "point defect", "of": {"defect": "Hg on In's site", "site": ["In", "2a", 0.7924, 0, 0.8068]}, "method": {"name": "r²SCAN supercell at one k-point, searched from several starting structures in PBEsol, corrected for its size, and set against HSE06's band edges", "program": "VASP 6.6.1, with our DFT code for the band edges and the permittivity, and pydefect 0.10.1 for the correction", "known_error": "This sort of defect wasn't checked systematically, but donors' levels deeper than 0.1 eV were 0.4 eV from measured ones on average, and anion vacancies' 0.6 eV; formation energies were 0.5 eV off for Schottky and Frenkel pairs, nearly all in halides, and a like calculation of neutral oxygen vacancies was 0.8 eV off; those tests had no host whose gap r²SCAN closes."}, "notes": ["Charges from +1 to −1 were calculated, in a supercell of 50 atoms whose images lie 9.7 Å apart. There, at one mean-value k-point, away from Γ, VASP relaxed eleven defect structures with PBEsol, and then, with r²SCAN, the best at each charge that the defect held. A relaxation stops, often at its first step in the second functional, once it is predicted to gain under 4 meV more in the first or 8 meV in the second, and that gain is counted. One that runs out of steps may have up to 50 meV left. The size correction (after Kumagai and Oba) uses a static permittivity of 13.9 to 15.8 by axis, from our DFT code's perturbation theory with r²SCAN. That functional gives this crystal next to no gap, so the permittivity is a rough one, from a coarse k-mesh that avoids the points of high symmetry. Of two sites it is on the one that is lowest at a charge of −1, by 0.20 eV in PBEsol. Its other charges were started only there, and on another site its levels may differ.", "The remaining notes are on the crystal's structure and ground state.", "r²SCAN puts Cu's and Ag's filled d levels too high, so such a compound's gap is typically 0.6 to 1.1 eV too narrow, and can close."], "caution": "Some of these results are doubtful; see the notes after them.", "structure": {"cell": {"a": 20.693, "b": 3.966, "c": 5.594, "beta": 105.4}, "sites": [["Cu", "2a", 0, 0, 0], ["Cu", "2a", 0.1904, 0, 0.1943], ["Hg", "2a", 0.4031, 0, 0.4162], ["In", "2a", 0.5949, 0, 0.6054], ["In", "2a", 0.7924, 0, 0.8068], ["S", "2a", 0.0946, 0, 0.3321], ["S", "2a", 0.2857, 0, 0.526], ["S", "2a", 0.4997, 0, 0.7936], ["S", "2a", 0.6939, 0, 0.9818], ["S", "2a", 0.9012, 0, 0.1216]], "relaxed_in": "r²SCAN", "starting_structure": "a calculated one, made by putting other elements into a structure from the Materials Project or the Crystallography Open Database and relaxing it with the learned potential PET-OMat"}, "values": {"host_band_gap_eV": 0.74, "stable_charges": [0, -1], "transition_levels": [{"charges": "0/-1", "above_valence_band_eV": 0.03, "below_conduction_band_eV": 0.72, "kind": "shallow acceptor"}], "formation_energy_with_fermi_level_at_valence_band_top_eV": {"0": 0.51, "-1": 0.54}, "formation_energy_with_fermi_level_in_mid_gap_eV": 0.17, "growth_for_these_energies": {"favours_the_defect": "most", "chemical_potentials_from_elements_at_0_K_eV": {"Hg": -0.29, "In": -1.72}, "in_equilibrium_with": ["the phases into which the crystal would decompose, in its place", "solid HgS from the Materials Project", "solid CuInS₂ from the Materials Project", "solid Cu₂InS₃ from Alexandria"]}, "opposite_growth": {"chemical_potentials_from_elements_at_0_K_eV": {"Hg": 0.0, "In": -1.29}, "in_equilibrium_with": ["the phases into which the crystal would decompose, in its place", "elemental Hg", "solid HgS from the Materials Project", "solid HgIn₂S₄ from the Materials Project"], "adds_to_formation_energy_eV": 0.14}}, "ground_state": {"method": "r²SCAN", "program": "our DFT code", "energy_above_hull_meV_per_atom": 13, "magnetic_order": "none"}, "notes_on_the_results": {"notes": ["Aligned by the mean electrostatic potential, HSE06's valence-band top lies 0.61 eV below r²SCAN's, and its conduction-band bottom 0.13 eV above r²SCAN's, whose gap is 0.00 eV with the supercell's settings. Since its bands meet or nearly do, r²SCAN's edges needn't be the same states as HSE06's, so whatever rests on them is rough. Spin–orbit coupling is left out, and may narrow that gap by up to a few tenths of an eV. Unless it is said below, a deep level stays put while those edges move, so its depth changes by that edge's shift.", "The level (0/−1) is shallow: no deeper state of its hole was found by a search that began in PBEsol, and a hydrogen-like model with a calculated band mass of 0.43 free-electron masses binds it by roughly 0.027 eV.", "At a charge of −1, it has 4 S at 2.53 to 2.64 Å, where In had 4 S at 2.46 to 2.51 Å.", "These energies put the crystal 13 meV per atom above its competing phases of other formulas, which is within the functional's error, so it is taken as level with them, which narrows the chemical potentials' range or fixes them.", "With the Fermi level at the valence-band top, the formation energy is 1.58 eV at a charge of +1. By these runs that charge is never stable, and in a larger cell the defect may not keep it.", "With the Fermi level less than 0.20 eV below the conduction-band bottom its energy is below zero, so it would form until it had pushed the Fermi level back.", "With so narrow a gap in r²SCAN the bands are far from parabolic, so the band mass is rough, and so is a shallow level's depth. Only the nearest neighbours are listed, so longer bonds may be left out."]}, "run_times": {"this_property": ["Our DFT code, r²SCAN single point (10 atoms, 40 k-points): 10 s on 4 vCPUs (AMD EPYC).", "Our DFT code, HSE06 single point with band energies, 2 runs (10 atoms, 100 k-points): 4.4 min (bands at 1 k-point) and 7.2 min (bands at 5 k-points) on 16 vCPUs (AMD EPYC).", "Our DFT code, HSE06 single point (10 atoms, 100 k-points): 3.1 min on 16 vCPUs (AMD EPYC).", "Our DFT code, r²SCAN single point with band energies (10 atoms, 100 k-points, bands at 4 k-points): 22 s on 4 vCPUs (AMD EPYC).", "Our DFT code, r²SCAN DFPT permittivity and Born charges with their ground state (10 atoms, 48 k-points): 2.5 min on 16 vCPUs (AMD EPYC).", "Our DFT code, r²SCAN DFPT Γ-point phonons with their ground state (10 atoms, 48 k-points): 17 min on 16 vCPUs (AMD EPYC).", "pydefect, finite-size charge corrections, 10 runs: 2 to 3 s each on 4 vCPUs (AMD EPYC), summing to 24 s.", "Its runs, timed or not, include those on the perfect crystal, and any on an element, but not those behind its hull of competing phases."]}}